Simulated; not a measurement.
{"material": "ZrRu on GaAs(001)", "family": "metallic compounds on III–V and II–VI semiconductors", "design": {"semiconductor": "GaAs", "face": "(001)", "contact": "ZrRu"}, "name": "ZrRu on GaAs(001)", "semiconductor": "GaAs", "semiconductor_face": "(001)", "contact": "ZrRu", "contact_structure": "relaxed from COD 1539013", "contact_space_group": "Pm-3m", "spin": "none, so any magnetic order is left out", "terminating_element": null, "segregated_element": null, "method": "Periodic cells of alternating semiconductor and contact, each with two interfaces and its own orientation of the contact, which takes the strain. The learned potential PET-MAD chose each cell's endings and arrangement. Our DFT code then relaxed all but the semiconductor's middle in r²SCAN (PAW, 480 eV). A barrier joins r²SCAN's Fermi level to the bulk's HSE06 band edges through the electrostatic potential in that middle, with spin–orbit coupling in the valence edge. It and the interface energy are means of the cell's two interfaces. The interface energy is against the bulk semiconductor and the strained contact, whose strain energy is the learned potential's, at the chemical potentials given, which are in the middle of any range that is left free, and against the pure element for any added atoms. That with no reservoir has each cell at the potentials that favour it least, of those that the two crystals allow. A relaxation has settled once its forces are under 0.12 eV/Å and the next step promises under 0.03 eV, or once they are under 0.35 eV/Å and two steps have gained under 0.03 eV.", "check_against_measurements": {"summary": "This method failed its comparison with measurements on such contacts. Against 47 published barriers of cleanly laid contacts on III–V crystals, nearly all pure metals and two on an antimony-covered face, it was 0.30 eV off (root mean square), and 0.19 eV too low on average. The difference between two contacts on one crystal was 0.22 eV off, which is worse than the 0.17 eV of predicting none, though the difference between two semiconductors under one metal did beat that. These compounds, the ordered alloys and interface energies are unchecked. So these values are this method's, and aren't known to be a real contact's.", "properties": {}}, "notes": ["arsenic's chemical potential is against its layers as r²SCAN relaxed them, which lie much further apart than in grey arsenic", "every interface is clean and at 0 K; the search lets the outer 3 to 4 Å of each crystal mix, which for a reactive metal can take up most or all of the contact, as that may be only 11 Å thick", "the search is short and can miss the lowest arrangement, and the barriers have no image lowering or band bending", "the k-mesh is shifted to leave out the zone's centre, so states at a band's very edge aren't sampled; a negative barrier means that the Fermi level lies in the band, and its size is rough", "VASP supplied the band edges' small steps from the k-mesh to the true extrema, and the spin–orbit shift"], "caution": "Some of these results are doubtful; see the notes after them.", "electron_barrier_eV": 0.44, "hole_barrier_eV": 0.79, "hse06_band_gap_eV": 1.23, "interface_energy_J_per_m2": 0.82, "interface_energy_with_no_reservoir_J_per_m2": 1.41, "values_are": "means over the cells", "cells_without_a_result": 0, "barrier_standard_error_eV": 0.07, "barrier_standard_error_is": "from these cells' scatter", "chemical_potentials_against_the_elements_eV": {"Ga": -0.45, "As": -0.45, "Zr": -0.73, "Ru": -0.73}, "cells": [{"contact_face": "(110)", "contact_strains_percent": [6.6, 0.5], "area_angstrom2": 96.5, "formula": "As55Ga48Ru31Zr36", "electron_barrier_eV": 0.58, "hole_barrier_eV": 0.64, "interface_energy_J_per_m2": 0.69, "rough_electron_barriers_at_the_semiconductors_upper_and_lower_faces_from_the_field_in_its_middle_eV": [0.7, 0.46], "k_mesh": [4, 2, 1], "largest_force_eV_per_angstrom": 0.073, "relaxation_settled": true, "thickest_mixed_layer_angstrom": 2.4, "contact_atoms": 67, "contact_atoms_over_3.6_angstrom_from_the_semiconductors": 28, "structure_from_the_learned_potential": {"lattice_angstrom": [[8.019, 0.0, 0.0], [0.0, 12.029, 0.0], [2.403, 0.634, 36.638]], "species": ["Ru", "Zr", "Ru", "Zr", "Zr", "Zr", "Ru", "Ru", "Zr", "Ru", "Zr", "Ru", "As", "As", "Zr", "Ru", "As", "Zr", "Zr", "Ru", "Zr", "As", "Zr", "Ru", "As", "As", "Zr", "Ga", "Ga", "Ga", "Ga", "Ga", "Ga", "As", "As", "As", "As", "As", "As", "Ga", "Ga", "Ga", "Ga", "Ga", "Ga", "As", "As", "As", "As", "As", "As", "Ga", "Ga", "Ga", "Ga", "Ga", "Ga", "As", "As", "As", "As", "As", "As", "Ga", "Ga", "Ga", "Ga", "Ga", "Ga", "As", "As", "As", "As", "As", "As", "Ga", "Ga", "Ga", "Ga", "Ga", "Ga", "As", "As", "As", "As", "As", "As", "Ga", "Ga", "Ga", "Ga", "Ga", "Ga", "As", "As", "As", "As", "As", "As", "Ga", "Ga", "Ga", "Ga", "Ga", "Ga", "As", "As", "As", "As", "As", "As", "Ga", "Ga", "Ga", "Ga", "Ga", "Ga", "Zr", "As", "As", "As", "Ru", "Zr", "As", "Zr", "Zr", "Zr", "Zr", "As", "Ru", "As", "Ru", "Ru", "As", "Ru", "Zr", "Ru", "Ru", "Ru", "Zr", "Zr", "Zr", "Ru", "Ru", "Zr", "Zr", "Zr", "Zr", "Zr", "Zr", "Zr", "Zr", "Ru", "Ru", "Ru", "Ru", "Ru", "Ru", "Zr", "Zr", "Zr", "Zr", "Zr", "Zr", "Ru", "Ru", "Ru", "Ru", "Ru", "Ru"], "cartesian_positions_angstrom": [[3.085, 8.473, -15.037], [5.832, 3.329, -14.882], [0.454, 10.574, -14.893], [3.108, 11.323, -14.701], [0.405, 7.454, -14.685], [3.137, 5.524, -14.644], [5.734, 6.458, -14.717], [3.126, 2.546, -14.701], [5.727, 9.524, -14.601], [5.782, 0.466, -14.694], [0.572, 1.395, -14.501], [0.428, 4.416, -14.612], [0.156, 9.475, -12.824], [4.469, 3.677, -12.591], [2.962, 8.467, -12.581], [6.847, 2.46, -12.504], [5.708, 7.663, -12.477], [3.811, 1.168, -12.348], [6.829, 5.187, -12.356], [1.909, 11.133, -12.315], [1.752, 3.576, -12.258], [1.391, 6.208, -12.259], [6.769, 11.694, -12.233], [4.017, 5.944, -11.972], [4.342, 10.578, -11.764], [0.875, 1.202, -11.571], [7.868, 7.986, -10.721], [5.623, 1.989, -10.177], [1.536, 10.275, -9.993], [5.722, 6.003, -9.952], [2.805, 6.028, -9.857], [6.276, 10.149, -9.804], [2.74, 1.936, -9.777], [1.958, 8.043, -8.635], [2.02, 4.012, -8.63], [5.942, 3.945, -8.608], [5.989, 8.037, -8.505], [6.049, 0.132, -8.487], [2.054, 0.023, -8.393], [7.978, 3.978, -7.204], [4.007, 3.978, -7.115], [8.024, 7.986, -7.058], [3.939, 8.035, -7.085], [0.015, 0.065, -7.051], [4.062, 12.0, -7.041], [4.008, 1.999, -5.663], [3.999, 5.999, -5.705], [4.015, 10.009, -5.655], [8.023, 2.053, -5.666], [8.017, 5.962, -5.708], [8.026, 10.033, -5.694], [6.015, 10.024, -4.253], [6.015, 2.005, -4.253], [6.015, 6.015, -4.253], [2.005, 10.024, -4.253], [2.005, 2.005, -4.253], [2.005, 6.015, -4.253], [6.015, 0.0, -2.835], [6.015, 4.01, -2.835], [6.015, 8.019, -2.835], [2.005, 12.029, -2.835], [2.005, 4.01, -2.835], [2.005, 8.019, -2.835], [0.0, 8.019, -1.418], [0.0, 0.0, -1.418], [0.0, 4.01, -1.418], [4.01, 8.019, -1.418], [4.01, 0.0, -1.418], [4.01, 4.01, -1.418], [0.0, 10.024, 0.0], [0.0, 2.005, 0.0], [0.0, 6.015, 0.0], [4.01, 10.024, 0.0], [4.01, 2.005, 0.0], [4.01, 6.015, 0.0], [2.005, 6.015, 1.418], [2.005, 10.024, 1.418], [2.005, 2.005, 1.418], [6.015, 6.015, 1.418], [6.015, 10.024, 1.418], [6.015, 2.005, 1.418], [2.005, 8.019, 2.835], [2.005, 12.029, 2.835], [2.005, 4.01, 2.835], [6.015, 8.019, 2.835], [6.015, 12.029, 2.835], [6.015, 4.01, 2.835], [4.01, 4.01, 4.253], [4.01, 8.019, 4.253], [4.01, 0.0, 4.253], [8.019, 4.01, 4.253], [8.019, 8.019, 4.253], [8.019, 0.0, 4.253], [4.045, 6.034, 5.655], [4.016, 10.054, 5.686], [3.99, 1.976, 5.708], [8.006, 6.017, 5.669], [8.034, 10.043, 5.677], [7.993, 1.959, 5.673], [2.029, 6.014, 7.006], [1.951, 1.951, 7.112], [6.013, 1.948, 7.122], [2.011, 10.08, 7.111], [6.035, 10.145, 7.095], [6.015, 6.027, 7.12], [1.953, 4.035, 8.388], [5.854, 3.959, 8.472], [6.124, 8.147, 8.456], [2.08, 8.0, 8.472], [2.008, 11.982, 8.667], [6.058, 0.022, 8.746], [7.896, 4.162, 9.728], [3.847, 3.264, 9.831], [4.225, 8.408, 9.889], [3.991, 11.274, 9.986], [7.979, 8.856, 9.997], [0.09, 11.843, 10.298], [1.918, 7.103, 11.032], [0.758, 2.328, 11.036], [7.34, 6.27, 11.063], [3.86, 5.327, 11.137], [3.936, 9.694, 11.926], [2.932, 2.698, 12.498], [5.532, 2.71, 12.99], [0.877, 10.099, 12.655], [5.897, 12.068, 12.598], [5.261, 6.797, 12.824], [0.022, 4.302, 12.943], [6.265, 9.393, 12.912], [0.364, 0.831, 12.936], [3.09, 11.913, 12.846], [0.208, 7.278, 13.243], [2.602, 5.406, 13.227], [2.725, 8.059, 13.426], [6.907, 11.061, 15.041], [4.143, 10.058, 14.893], [1.526, 3.137, 15.092], [4.306, 1.097, 14.968], [6.819, 5.247, 15.248], [4.262, 4.203, 15.052], [6.99, 2.004, 15.116], [1.578, 0.079, 15.172], [1.477, 9.078, 15.328], [4.084, 7.092, 15.346], [6.815, 8.141, 15.332], [1.412, 6.14, 15.396], [0.157, 4.037, 17.445], [0.177, 10.178, 17.472], [5.49, 6.056, 17.494], [2.908, 2.139, 17.345], [5.498, 0.072, 17.276], [2.856, 8.151, 17.511], [2.862, 5.035, 17.463], [2.871, 11.142, 17.35], [0.155, 7.139, 17.531], [5.534, 3.074, 17.364], [0.193, 1.082, 17.365], [5.491, 9.15, 17.398], [6.8, 2.02, 19.642], [6.868, 8.122, 19.648], [4.165, 4.064, 19.726], [1.528, 0.156, 19.683], [4.159, 10.172, 19.586], [1.498, 6.099, 19.683], [1.548, 3.039, 19.671], [1.491, 9.142, 19.746], [6.833, 5.082, 19.682], [4.213, 1.121, 19.666], [6.878, 11.153, 19.669], [4.129, 7.058, 19.732]]}, "structure_relaxed_in_r2scan": {"lattice_angstrom": [[8.019, 0.0, 0.0], [0.0, 12.029, 0.0], [2.406, 0.616, 36.609]], "species": ["Ru", "Zr", "Ru", "Zr", "Zr", "Zr", "Ru", "Ru", "Zr", "Ru", "Zr", "Ru", "As", "As", "Zr", "Ru", "As", "Zr", "Zr", "Ru", "Zr", "As", "Zr", "Ru", "As", "As", "Zr", "Ga", "Ga", "Ga", "Ga", "Ga", "Ga", "As", "As", "As", "As", "As", "As", "Ga", "Ga", "Ga", "Ga", "Ga", "Ga", "As", "As", "As", "As", "As", "As", "Ga", "Ga", "Ga", "Ga", "Ga", "Ga", "As", "As", "As", "As", "As", "As", "Ga", "Ga", "Ga", "Ga", "Ga", "Ga", "As", "As", "As", "As", "As", "As", "Ga", "Ga", "Ga", "Ga", "Ga", "Ga", "As", "As", "As", "As", "As", "As", "Ga", "Ga", "Ga", "Ga", "Ga", "Ga", "As", "As", "As", "As", "As", "As", "Ga", "Ga", "Ga", "Ga", "Ga", "Ga", "As", "As", "As", "As", "As", "As", "Ga", "Ga", "Ga", "Ga", "Ga", "Ga", "Zr", "As", "As", "As", "Ru", "Zr", "As", "Zr", "Zr", "Zr", "Zr", "As", "Ru", "As", "Ru", "Ru", "As", "Ru", "Zr", "Ru", "Ru", "Ru", "Zr", "Zr", "Zr", "Ru", "Ru", "Zr", "Zr", "Zr", "Zr", "Zr", "Zr", "Zr", "Zr", "Ru", "Ru", "Ru", "Ru", "Ru", "Ru", "Zr", "Zr", "Zr", "Zr", "Zr", "Zr", "Ru", "Ru", "Ru", "Ru", "Ru", "Ru"], "cartesian_positions_angstrom": [[3.079, 8.496, -15.044], [5.854, 3.316, -14.839], [0.526, 10.612, -14.925], [3.125, 11.344, -14.725], [0.402, 7.448, -14.676], [3.128, 5.49, -14.628], [5.696, 6.449, -14.708], [3.144, 2.549, -14.731], [5.73, 9.576, -14.556], [5.74, 0.489, -14.676], [0.643, 1.4, -14.418], [0.464, 4.447, -14.6], [0.138, 9.499, -12.864], [4.444, 3.711, -12.52], [2.958, 8.514, -12.578], [6.789, 2.54, -12.436], [5.696, 7.705, -12.483], [3.793, 1.202, -12.392], [6.874, 5.225, -12.365], [1.877, 11.165, -12.351], [1.768, 3.618, -12.059], [1.429, 6.241, -12.279], [6.775, 11.696, -12.178], [4.021, 5.976, -11.978], [4.314, 10.659, -11.836], [0.842, 1.236, -11.558], [7.844, 7.963, -10.791], [5.631, 1.974, -10.151], [1.461, 10.241, -9.988], [5.782, 5.977, -9.958], [2.922, 6.052, -9.812], [6.359, 10.12, -9.802], [2.802, 1.902, -9.761], [1.96, 8.041, -8.638], [2.024, 4.007, -8.667], [5.944, 3.932, -8.581], [5.984, 8.018, -8.499], [6.053, 0.101, -8.48], [2.057, -0.004, -8.4], [7.994, 3.977, -7.212], [4.001, 3.976, -7.103], [8.022, 7.968, -7.076], [3.936, 8.047, -7.095], [0.024, 0.064, -7.05], [4.064, 11.986, -7.04], [4.003, 1.99, -5.655], [3.995, 6.009, -5.702], [4.016, 10.006, -5.643], [8.025, 2.053, -5.661], [8.022, 5.955, -5.7], [8.023, 10.023, -5.695], [6.015, 10.024, -4.253], [6.015, 2.005, -4.253], [6.015, 6.015, -4.253], [2.005, 10.024, -4.253], [2.005, 2.005, -4.253], [2.005, 6.015, -4.253], [6.015, 0.0, -2.835], [6.015, 4.01, -2.835], [6.015, 8.019, -2.835], [2.005, 12.029, -2.835], [2.005, 4.01, -2.835], [2.005, 8.019, -2.835], [0.0, 8.019, -1.418], [0.0, 0.0, -1.418], [0.0, 4.01, -1.418], [4.01, 8.019, -1.418], [4.01, 0.0, -1.418], [4.01, 4.01, -1.418], [0.0, 10.024, 0.0], [0.0, 2.005, 0.0], [0.0, 6.015, 0.0], [4.01, 10.024, 0.0], [4.01, 2.005, 0.0], [4.01, 6.015, 0.0], [2.005, 6.015, 1.418], [2.005, 10.024, 1.418], [2.005, 2.005, 1.418], [6.015, 6.015, 1.418], [6.015, 10.024, 1.418], [6.015, 2.005, 1.418], [2.005, 8.019, 2.835], [2.005, 12.029, 2.835], [2.005, 4.01, 2.835], [6.015, 8.019, 2.835], [6.015, 12.029, 2.835], [6.015, 4.01, 2.835], [4.01, 4.01, 4.253], [4.01, 8.019, 4.253], [4.01, 0.0, 4.253], [8.019, 4.01, 4.253], [8.019, 8.019, 4.253], [8.019, 0.0, 4.253], [4.031, 6.032, 5.649], [4.008, 10.051, 5.681], [3.987, 1.979, 5.702], [8.0, 6.015, 5.656], [8.035, 10.043, 5.675], [7.988, 1.966, 5.67], [2.014, 6.005, 7.013], [1.946, 1.956, 7.115], [6.01, 1.944, 7.129], [2.008, 10.071, 7.127], [6.025, 10.147, 7.091], [6.009, 6.003, 7.103], [1.94, 4.032, 8.403], [5.834, 3.961, 8.473], [6.146, 8.122, 8.416], [2.065, 7.984, 8.468], [2.025, 11.986, 8.669], [6.038, 0.017, 8.75], [7.878, 4.153, 9.736], [3.842, 3.248, 9.862], [4.279, 8.327, 9.907], [3.98, 11.221, 10.012], [7.952, 8.802, 10.002], [0.088, 11.911, 10.285], [1.973, 7.153, 11.063], [0.729, 2.308, 11.056], [7.392, 6.287, 11.107], [3.922, 5.383, 11.121], [3.921, 9.644, 11.926], [2.917, 2.688, 12.512], [5.488, 2.68, 13.051], [0.925, 10.085, 12.643], [5.895, 12.084, 12.634], [5.286, 6.797, 12.872], [0.055, 4.303, 12.95], [6.301, 9.396, 12.924], [0.346, 0.739, 12.943], [3.13, 11.89, 12.862], [0.266, 7.302, 13.27], [2.594, 5.346, 13.235], [2.747, 8.033, 13.483], [6.94, 11.05, 15.076], [4.147, 10.03, 14.899], [1.506, 3.158, 15.141], [4.323, 1.091, 15.016], [6.787, 5.291, 15.235], [4.282, 4.21, 15.038], [7.019, 2.004, 15.12], [1.605, 0.084, 15.174], [1.484, 9.097, 15.351], [4.113, 7.102, 15.383], [6.83, 8.141, 15.339], [1.433, 6.135, 15.384], [0.157, 4.043, 17.429], [0.188, 10.182, 17.48], [5.505, 6.052, 17.509], [2.913, 2.142, 17.341], [5.506, 0.065, 17.265], [2.844, 8.128, 17.523], [2.863, 5.048, 17.493], [2.864, 11.139, 17.37], [0.167, 7.111, 17.551], [5.543, 3.085, 17.367], [0.211, 1.082, 17.37], [5.498, 9.147, 17.41], [6.801, 2.023, 19.621], [6.885, 8.116, 19.657], [4.166, 4.059, 19.728], [1.528, 0.173, 19.703], [4.165, 10.17, 19.553], [1.507, 6.07, 19.696], [1.548, 3.04, 19.634], [1.497, 9.147, 19.719], [6.858, 5.082, 19.668], [4.206, 1.124, 19.611], [6.883, 11.159, 19.614], [4.137, 7.067, 19.709]]}}, {"contact_face": "(111)", "contact_strains_percent": [4.4, 0.5], "area_angstrom2": 96.5, "formula": "As54Ga48Ru33Zr38", "electron_barrier_eV": 0.26, "hole_barrier_eV": 0.96, "interface_energy_J_per_m2": 0.94, "k_mesh": [4, 2, 1], "largest_force_eV_per_angstrom": 0.089, "relaxation_settled": true, "thickest_mixed_layer_angstrom": 2.5, "contact_atoms": 71, "contact_atoms_over_3.6_angstrom_from_the_semiconductors": 41, "structure_from_the_learned_potential": {"lattice_angstrom": [[-8.019, 0.0, 0.0], [-4.01, -12.029, 0.0], [-1.27, -2.451, 37.128]], "species": ["Zr", "Zr", "Zr", "Zr", "Zr", "Ru", "Ru", "Ru", "Ru", "Ru", "Zr", "Zr", "Zr", "Zr", "Zr", "Ru", "Ru", "Ru", "As", "As", "As", "As", "As", "As", "Zr", "Ga", "Ga", "Ga", "Ga", "Ga", "Ga", "Zr", "As", "As", "As", "As", "As", "As", "Ga", "Ga", "Ga", "Ga", "Ga", "Ga", "As", "As", "As", "As", "As", "As", "Ga", "Ga", "Ga", "Ga", "Ga", "Ga", "As", "As", "As", "As", "As", "As", "Ga", "Ga", "Ga", "Ga", "Ga", "Ga", "As", "As", "As", "As", "As", "As", "Ga", "Ga", "Ga", "Ga", "Ga", "Ga", "As", "As", "As", "As", "As", "As", "Ga", "Ga", "Ga", "Ga", "Ga", "Ga", "As", "As", "As", "As", "As", "As", "Ga", "Ga", "Ga", "Ga", "Ga", "Ga", "As", "As", "As", "As", "As", "As", "Ga", "Ga", "Ga", "Ga", "Ga", "Ga", "As", "As", "As", "As", "As", "As", "Zr", "Zr", "Zr", "Zr", "Zr", "Zr", "Ru", "Ru", "Ru", "Ru", "Ru", "Zr", "Zr", "Zr", "Zr", "Zr", "Ru", "Ru", "Ru", "Ru", "Ru", "Zr", "Zr", "Zr", "Zr", "Zr", "Ru", "Ru", "Ru", "Ru", "Ru", "Zr", "Zr", "Zr", "Zr", "Zr", "Ru", "Ru", "Ru", "Ru", "Ru", "Zr", "Zr", "Zr", "Zr", "Zr", "Ru", "Ru", "Ru", "Ru", "Ru"], "cartesian_positions_angstrom": [[-6.612, -3.214, -15.058], [-2.69, -5.554, -15.037], [-2.573, -0.677, -15.018], [-10.6, -10.369, -14.911], [-6.536, -8.009, -14.887], [-8.044, -5.489, -14.232], [-7.964, -0.841, -14.146], [-3.878, -7.835, -14.15], [-3.998, -3.222, -14.016], [-7.892, -10.422, -13.958], [-1.412, -3.084, -13.172], [-5.246, -0.864, -13.094], [-9.306, -7.874, -13.036], [-5.562, -5.853, -12.811], [-4.83, -10.48, -12.711], [-6.665, -3.06, -12.442], [-2.532, -0.679, -12.383], [-2.479, -5.575, -12.321], [-9.882, -10.429, -12.172], [-6.897, -8.741, -12.212], [-8.074, -5.021, -11.882], [-3.837, -7.676, -11.688], [-8.135, -1.047, -11.632], [-4.283, -3.801, -11.556], [-7.565, -10.997, -10.86], [-6.038, -2.098, -10.17], [-2.36, -1.941, -10.193], [-5.172, -9.997, -9.838], [-10.698, -10.075, -9.797], [-9.336, -6.067, -9.914], [-6.826, -6.156, -9.992], [-4.115, -5.904, -9.709], [-5.903, -0.106, -8.64], [-2.065, -3.95, -8.645], [-10.066, -8.025, -8.544], [-5.9, -8.028, -8.521], [-6.065, -4.041, -8.574], [-2.041, -0.043, -8.544], [-7.971, -0.032, -7.172], [-8.002, -8.021, -7.122], [-7.995, -12.023, -7.07], [-8.073, -4.014, -7.115], [-4.044, -3.968, -7.098], [-3.978, -8.007, -6.991], [-8.028, -6.018, -5.706], [-8.02, -2.007, -5.701], [-4.002, -5.973, -5.658], [-4.015, -1.996, -5.67], [-8.024, -10.015, -5.684], [-3.997, -10.068, -5.693], [-6.015, -10.024, -4.253], [-6.015, -6.015, -4.253], [-10.024, -10.024, -4.253], [-10.024, -6.015, -4.253], [-2.005, -2.005, -4.253], [-6.015, -2.005, -4.253], [-6.015, -8.019, -2.835], [-6.015, -4.01, -2.835], [-10.024, -8.019, -2.835], [-2.005, -4.01, -2.835], [-2.005, 0.0, -2.835], [-6.015, 0.0, -2.835], [-4.01, -12.029, -1.418], [-4.01, -8.019, -1.418], [-8.019, -12.029, -1.418], [-8.019, -8.019, -1.418], [-8.019, -4.01, -1.418], [-4.01, -4.01, -1.418], [-4.01, -10.024, 0.0], [-4.01, -6.015, 0.0], [-8.019, -10.024, 0.0], [-8.019, -6.015, 0.0], [-8.019, -2.005, 0.0], [-4.01, -2.005, 0.0], [-6.015, -2.005, 1.418], [-10.024, -10.024, 1.418], [-2.005, -2.005, 1.418], [-6.015, -10.024, 1.418], [-6.015, -6.015, 1.418], [-2.005, -6.015, 1.418], [-10.024, -12.029, 2.835], [-10.024, -8.019, 2.835], [-6.015, -12.029, 2.835], [-6.015, -8.019, 2.835], [-6.015, -4.01, 2.835], [-2.005, -4.01, 2.835], [-4.01, -4.01, 4.253], [-8.019, -12.029, 4.253], [-8.019, -4.01, 4.253], [-4.01, -12.029, 4.253], [-4.01, -8.019, 4.253], [-8.019, -8.019, 4.253], [-4.016, -1.999, 5.694], [-8.038, -10.031, 5.67], [-8.026, -2.011, 5.693], [-3.986, -10.033, 5.7], [-3.986, -6.006, 5.699], [-8.038, -6.009, 5.67], [-6.033, -5.92, 7.038], [-6.033, -10.111, 7.04], [-2.013, -2.018, 7.108], [-6.024, -1.989, 7.108], [-9.998, -10.071, 7.134], [-1.979, -5.964, 7.135], [-5.977, -8.015, 8.336], [-9.934, -8.018, 8.551], [-6.034, -3.985, 8.55], [-2.031, -0.023, 8.549], [-2.046, -3.996, 8.604], [-6.057, -0.013, 8.603], [-4.077, -8.018, 9.792], [-7.788, -8.01, 9.904], [-8.042, -3.857, 9.984], [-4.036, -0.152, 9.988], [-4.079, -11.892, 10.029], [-4.073, -4.15, 10.033], [-8.041, -10.165, 11.431], [-8.04, -5.876, 11.434], [-4.303, -9.737, 11.547], [-4.301, -6.303, 11.55], [-8.322, -1.766, 11.575], [-4.317, -2.248, 11.578], [-9.921, -8.024, 11.66], [-6.438, -8.029, 12.734], [-2.45, -0.723, 12.89], [-6.459, -3.304, 12.892], [-2.312, -5.136, 12.906], [-10.333, -10.907, 12.905], [-3.735, -8.04, 13.793], [-7.775, -5.646, 13.91], [-7.779, -10.408, 13.907], [-3.719, -3.107, 13.964], [-7.73, -0.917, 13.963], [-5.084, -5.65, 14.65], [-5.089, -10.407, 14.651], [-9.126, -8.024, 14.751], [-5.065, -0.907, 14.838], [-9.07, -3.112, 14.844], [-6.448, -8.029, 15.57], [-2.437, -5.586, 15.606], [-10.46, -10.47, 15.607], [-6.43, -3.27, 15.652], [-2.427, -0.752, 15.649], [-3.81, -8.033, 16.534], [-7.772, -5.62, 16.61], [-3.783, -3.247, 16.641], [-7.796, -0.762, 16.641], [-7.779, -10.426, 16.607], [-5.125, -5.64, 17.482], [-9.139, -3.195, 17.517], [-5.136, -0.808, 17.53], [-5.13, -10.42, 17.482], [-9.154, -8.038, 17.47], [-10.493, -10.43, 18.449], [-6.478, -8.03, 18.436], [-2.483, -5.638, 18.435], [-6.474, -3.186, 18.47], [-2.484, -0.792, 18.475], [-3.845, -8.043, 19.348], [-7.84, -5.615, 19.35], [-3.832, -3.189, 19.383], [-7.824, -0.793, 19.424], [-7.831, -10.45, 19.398], [-5.162, -0.761, 20.371], [-5.175, -10.435, 20.288], [-9.192, -8.064, 20.248], [-5.184, -5.606, 20.276], [-9.177, -3.19, 20.279], [-10.508, -10.432, 21.284], [-6.583, -8.051, 21.222], [-2.57, -5.612, 21.18], [-6.523, -3.212, 21.266], [-2.463, -0.782, 21.314]]}, "structure_relaxed_in_r2scan": {"lattice_angstrom": [[-8.019, 0.0, 0.0], [-4.01, -12.029, 0.0], [-1.236, -2.477, 37.158]], "species": ["Zr", "Zr", "Zr", "Zr", "Zr", "Ru", "Ru", "Ru", "Ru", "Ru", "Zr", "Zr", "Zr", "Zr", "Zr", "Ru", "Ru", "Ru", "As", "As", "As", "As", "As", "As", "Zr", "Ga", "Ga", "Ga", "Ga", "Ga", "Ga", "Zr", "As", "As", "As", "As", "As", "As", "Ga", "Ga", "Ga", "Ga", "Ga", "Ga", "As", "As", "As", "As", "As", "As", "Ga", "Ga", "Ga", "Ga", "Ga", "Ga", "As", "As", "As", "As", "As", "As", "Ga", "Ga", "Ga", "Ga", "Ga", "Ga", "As", "As", "As", "As", "As", "As", "Ga", "Ga", "Ga", "Ga", "Ga", "Ga", "As", "As", "As", "As", "As", "As", "Ga", "Ga", "Ga", "Ga", "Ga", "Ga", "As", "As", "As", "As", "As", "As", "Ga", "Ga", "Ga", "Ga", "Ga", "Ga", "As", "As", "As", "As", "As", "As", "Ga", "Ga", "Ga", "Ga", "Ga", "Ga", "As", "As", "As", "As", "As", "As", "Zr", "Zr", "Zr", "Zr", "Zr", "Zr", "Ru", "Ru", "Ru", "Ru", "Ru", "Zr", "Zr", "Zr", "Zr", "Zr", "Ru", "Ru", "Ru", "Ru", "Ru", "Zr", "Zr", "Zr", "Zr", "Zr", "Ru", "Ru", "Ru", "Ru", "Ru", "Zr", "Zr", "Zr", "Zr", "Zr", "Ru", "Ru", "Ru", "Ru", "Ru", "Zr", "Zr", "Zr", "Zr", "Zr", "Ru", "Ru", "Ru", "Ru", "Ru"], "cartesian_positions_angstrom": [[-6.657, -3.209, -15.075], [-2.732, -5.528, -15.06], [-2.617, -0.659, -15.044], [-10.67, -10.344, -14.943], [-6.576, -7.996, -14.952], [-8.07, -5.47, -14.301], [-8.029, -0.831, -14.185], [-3.866, -7.814, -14.228], [-4.055, -3.156, -14.086], [-7.964, -10.436, -14.068], [-1.48, -3.086, -13.181], [-5.292, -0.828, -13.125], [-9.317, -7.878, -13.09], [-5.637, -5.918, -12.849], [-4.796, -10.494, -12.632], [-6.659, -2.976, -12.411], [-2.593, -0.7, -12.375], [-2.371, -5.597, -12.286], [-9.909, -10.397, -12.168], [-6.898, -8.772, -12.32], [-8.021, -4.999, -11.944], [-3.834, -7.667, -11.757], [-8.137, -1.017, -11.662], [-4.322, -3.887, -11.633], [-7.534, -10.966, -10.879], [-5.993, -2.151, -10.138], [-2.426, -1.906, -10.184], [-5.178, -10.014, -9.804], [-10.725, -10.061, -9.774], [-9.318, -6.042, -9.92], [-6.829, -6.118, -9.972], [-4.12, -5.913, -9.786], [-5.917, -0.11, -8.637], [-2.071, -3.919, -8.639], [-10.042, -8.021, -8.532], [-5.869, -8.029, -8.507], [-6.037, -4.048, -8.529], [-2.052, -0.031, -8.508], [-7.971, -0.044, -7.173], [-7.974, -8.029, -7.133], [-8.015, -12.013, -7.067], [-8.079, -4.005, -7.124], [-4.017, -3.957, -7.084], [-3.954, -8.006, -6.982], [-8.027, -6.018, -5.7], [-8.021, -2.009, -5.684], [-3.997, -5.968, -5.646], [-4.016, -1.985, -5.653], [-8.024, -10.009, -5.67], [-3.994, -10.074, -5.675], [-6.015, -10.024, -4.253], [-6.015, -6.015, -4.253], [-10.024, -10.024, -4.253], [-10.024, -6.015, -4.253], [-2.005, -2.005, -4.253], [-6.015, -2.005, -4.253], [-6.015, -8.019, -2.835], [-6.015, -4.01, -2.835], [-10.024, -8.019, -2.835], [-2.005, -4.01, -2.835], [-2.005, 0.0, -2.835], [-6.015, 0.0, -2.835], [-4.01, -12.029, -1.418], [-4.01, -8.019, -1.418], [-8.019, -12.029, -1.418], [-8.019, -8.019, -1.418], [-8.019, -4.01, -1.418], [-4.01, -4.01, -1.418], [-4.01, -10.024, 0.0], [-4.01, -6.015, 0.0], [-8.019, -10.024, 0.0], [-8.019, -6.015, 0.0], [-8.019, -2.005, 0.0], [-4.01, -2.005, 0.0], [-6.015, -2.005, 1.418], [-10.024, -10.024, 1.418], [-2.005, -2.005, 1.418], [-6.015, -10.024, 1.418], [-6.015, -6.015, 1.418], [-2.005, -6.015, 1.418], [-10.024, -12.029, 2.835], [-10.024, -8.019, 2.835], [-6.015, -12.029, 2.835], [-6.015, -8.019, 2.835], [-6.015, -4.01, 2.835], [-2.005, -4.01, 2.835], [-4.01, -4.01, 4.253], [-8.019, -12.029, 4.253], [-8.019, -4.01, 4.253], [-4.01, -12.029, 4.253], [-4.01, -8.019, 4.253], [-8.019, -8.019, 4.253], [-4.004, -2.0, 5.675], [-8.035, -10.026, 5.656], [-8.014, -2.009, 5.673], [-3.991, -10.032, 5.693], [-3.991, -6.008, 5.693], [-8.034, -6.012, 5.655], [-6.039, -5.929, 7.05], [-6.039, -10.109, 7.05], [-1.996, -2.005, 7.097], [-6.007, -2.002, 7.097], [-9.992, -10.058, 7.132], [-1.972, -5.982, 7.13], [-6.012, -8.019, 8.347], [-9.939, -8.021, 8.554], [-6.011, -3.985, 8.543], [-2.004, -0.022, 8.546], [-1.994, -3.989, 8.555], [-6.007, -0.021, 8.562], [-4.093, -8.018, 9.778], [-7.806, -8.022, 9.945], [-8.019, -3.823, 10.006], [-4.012, -0.194, 10.01], [-4.006, -11.855, 9.997], [-4.0, -4.195, 9.99], [-8.06, -10.228, 11.485], [-8.058, -5.823, 11.476], [-4.334, -9.748, 11.524], [-4.33, -6.288, 11.519], [-8.292, -1.696, 11.542], [-4.275, -2.323, 11.539], [-9.942, -8.022, 11.69], [-6.423, -8.016, 12.769], [-2.44, -0.737, 12.926], [-6.445, -3.258, 12.928], [-2.354, -5.17, 12.905], [-10.375, -10.872, 12.912], [-3.781, -8.039, 13.849], [-7.766, -5.615, 13.912], [-7.766, -10.426, 13.919], [-3.726, -3.096, 13.959], [-7.74, -0.918, 13.965], [-5.093, -5.643, 14.664], [-5.094, -10.403, 14.672], [-9.152, -8.022, 14.759], [-5.082, -0.882, 14.854], [-9.09, -3.128, 14.843], [-6.482, -8.021, 15.578], [-2.437, -5.566, 15.64], [-10.453, -10.486, 15.64], [-6.442, -3.254, 15.681], [-2.437, -0.761, 15.678], [-3.824, -8.03, 16.539], [-7.78, -5.614, 16.617], [-3.794, -3.244, 16.653], [-7.812, -0.771, 16.662], [-7.785, -10.431, 16.627], [-5.14, -5.627, 17.494], [-9.154, -3.202, 17.544], [-5.148, -0.808, 17.563], [-5.136, -10.425, 17.492], [-9.164, -8.03, 17.482], [-10.504, -10.426, 18.438], [-6.49, -8.03, 18.432], [-2.495, -5.65, 18.429], [-6.486, -3.193, 18.471], [-2.495, -0.811, 18.483], [-3.854, -8.03, 19.329], [-7.855, -5.618, 19.342], [-3.842, -3.206, 19.374], [-7.836, -0.808, 19.414], [-7.839, -10.444, 19.378], [-5.19, -0.77, 20.368], [-5.172, -10.441, 20.269], [-9.201, -8.07, 20.242], [-5.192, -5.607, 20.281], [-9.186, -3.22, 20.29], [-10.516, -10.435, 21.217], [-6.585, -8.036, 21.189], [-2.579, -5.615, 21.18], [-6.536, -3.237, 21.238], [-2.491, -0.808, 21.249]]}}, {"contact_face": "(100)", "contact_strains_percent": [-2.7, -2.7], "area_angstrom2": 80.4, "formula": "As47Ga40Ru32Zr38", "electron_barrier_eV": 0.54, "hole_barrier_eV": 0.69, "interface_energy_J_per_m2": 0.73, "k_mesh": [4, 4, 1], "largest_force_eV_per_angstrom": 0.068, "relaxation_settled": true, "thickest_mixed_layer_angstrom": 0.6, "contact_atoms": 70, "contact_atoms_over_3.6_angstrom_from_the_semiconductors": 42, "structure_from_the_learned_potential": {"lattice_angstrom": [[4.01, 8.019, 0.0], [-8.019, 4.01, 0.0], [0.163, 1.92, 39.94]], "species": ["Ru", "Ru", "Ru", "Ru", "Ru", "Ru", "Ru", "Ru", "As", "Zr", "Zr", "Zr", "Zr", "Zr", "Zr", "Zr", "As", "As", "As", "As", "As", "Ga", "Ga", "Ga", "Ga", "Ga", "As", "As", "As", "As", "As", "Ga", "Ga", "Ga", "Ga", "Ga", "As", "As", "As", "As", "As", "Ga", "Ga", "Ga", "Ga", "Ga", "As", "As", "As", "As", "As", "Ga", "Ga", "Ga", "Ga", "Ga", "As", "As", "As", "As", "As", "Ga", "Ga", "Ga", "Ga", "Ga", "As", "As", "As", "As", "As", "Ga", "Ga", "Ga", "Ga", "Ga", "As", "As", "As", "As", "As", "Ga", "Ga", "Ga", "Ga", "Ga", "As", "As", "As", "As", "As", "Ga", "Ga", "Ga", "Ga", "Ga", "As", "As", "As", "As", "As", "Zr", "Zr", "Zr", "Zr", "Zr", "Zr", "Zr", "As", "Ru", "Ru", "Ru", "Ru", "Ru", "Ru", "Ru", "Ru", "Zr", "Zr", "Zr", "Zr", "Zr", "Zr", "Zr", "Zr", "Ru", "Ru", "Ru", "Ru", "Ru", "Ru", "Ru", "Ru", "Zr", "Zr", "Zr", "Zr", "Zr", "Zr", "Zr", "Zr", "Ru", "Ru", "Ru", "Ru", "Ru", "Ru", "Ru", "Ru", "Zr", "Zr", "Zr", "Zr", "Zr", "Zr", "Zr", "Zr"], "cartesian_positions_angstrom": [[-7.072, 3.784, -15.059], [-5.047, 7.801, -15.022], [-3.003, 1.793, -14.99], [2.003, 6.775, -14.992], [-2.043, 8.856, -14.999], [-0.03, 2.786, -14.897], [-4.051, 4.788, -14.917], [-1.038, 5.804, -14.842], [-4.036, 9.744, -13.736], [0.062, 8.001, -13.344], [-3.123, 6.94, -13.306], [-6.064, 5.842, -13.266], [-2.126, 3.62, -13.134], [-0.811, 0.472, -13.155], [-5.372, 2.878, -13.128], [1.174, 4.867, -13.08], [-0.986, 5.935, -12.008], [0.007, 2.514, -11.412], [-3.7, 10.598, -11.378], [0.309, 9.769, -11.303], [-4.293, 5.533, -11.251], [1.926, 6.003, -10.399], [-2.268, 5.939, -9.888], [-1.755, 10.051, -9.911], [-6.14, 6.087, -9.769], [-1.838, 2.042, -9.761], [2.054, 7.899, -8.63], [2.031, 4.172, -8.571], [-2.031, 8.006, -8.574], [-6.05, 4.003, -8.465], [-1.995, 4.034, -8.403], [0.038, 7.993, -7.178], [-4.031, 8.043, -7.109], [0.077, 4.048, -7.076], [3.968, 7.954, -7.079], [-4.04, 4.015, -7.034], [-4.012, 1.966, -5.7], [-4.012, 6.039, -5.676], [-4.011, 10.001, -5.65], [-0.0, 1.994, -5.704], [0.008, 6.041, -5.677], [2.005, 6.015, -4.253], [-2.005, 2.005, -4.253], [-2.005, 6.015, -4.253], [-2.005, 10.024, -4.253], [-6.015, 6.015, -4.253], [2.005, 8.019, -2.835], [-2.005, 4.01, -2.835], [-2.005, 8.019, -2.835], [-6.015, 4.01, -2.835], [2.005, 4.01, -2.835], [-4.01, 8.019, -1.418], [4.01, 8.019, -1.418], [0.0, 4.01, -1.418], [0.0, 8.019, -1.418], [-4.01, 4.01, -1.418], [-4.01, 10.024, 0.0], [0.0, 2.005, 0.0], [0.0, 6.015, 0.0], [-4.01, 2.005, 0.0], [-4.01, 6.015, 0.0], [-2.005, 6.015, 1.418], [-2.005, 10.024, 1.418], [-6.015, 6.015, 1.418], [2.005, 6.015, 1.418], [-2.005, 2.005, 1.418], [-2.005, 8.019, 2.835], [-6.015, 4.01, 2.835], [2.005, 4.01, 2.835], [2.005, 8.019, 2.835], [-2.005, 4.01, 2.835], [0.0, 4.01, 4.253], [0.0, 8.019, 4.253], [-4.01, 4.01, 4.253], [-4.01, 8.019, 4.253], [0.0, 0.0, 4.253], [-0.035, 6.021, 5.707], [-3.976, 1.971, 5.679], [-3.959, 6.035, 5.652], [-4.012, 10.02, 5.699], [-0.063, 2.01, 5.662], [-6.016, 6.108, 6.919], [-1.962, 9.991, 7.08], [1.974, 6.091, 7.106], [-2.02, 1.894, 7.186], [-2.026, 6.044, 7.192], [-5.93, 4.123, 8.248], [1.946, 4.03, 8.438], [-2.119, 3.944, 8.574], [-1.99, 8.058, 8.67], [1.969, 7.935, 8.721], [-3.763, 11.846, 9.764], [-0.048, 3.767, 9.814], [-4.154, 8.096, 9.926], [-4.185, 4.086, 9.958], [-0.102, 7.941, 10.44], [-1.884, 10.591, 11.124], [0.239, 1.78, 11.194], [-3.844, 6.15, 11.371], [-4.856, 9.724, 11.953], [-0.086, 4.869, 12.022], [-4.799, 4.25, 13.116], [1.027, 7.044, 13.087], [-5.877, 7.403, 13.074], [-3.757, 11.893, 13.134], [-2.544, 8.92, 13.197], [-1.188, 2.68, 13.284], [-2.089, 5.828, 13.423], [0.181, 9.719, 13.651], [-4.861, 9.738, 14.743], [0.117, 4.703, 14.85], [-6.876, 5.68, 14.953], [2.147, 8.731, 15.022], [-0.855, 7.735, 15.046], [-3.902, 6.745, 15.026], [-2.911, 3.725, 15.089], [-1.858, 10.703, 15.086], [-1.853, 5.727, 16.705], [-0.836, 2.725, 16.645], [-5.88, 7.737, 16.501], [-4.888, 4.729, 16.659], [0.145, 9.704, 16.732], [1.17, 6.667, 16.557], [-3.89, 11.71, 16.605], [-2.916, 8.734, 16.626], [-0.865, 7.714, 18.331], [0.144, 4.713, 18.299], [-4.886, 9.716, 18.299], [-3.88, 6.719, 18.318], [-2.87, 3.708, 18.346], [2.142, 8.711, 18.316], [-6.881, 5.718, 18.291], [-1.873, 10.722, 18.336], [-1.866, 5.714, 20.016], [-0.861, 2.71, 19.967], [-5.879, 7.719, 19.922], [-4.875, 4.717, 19.976], [0.138, 9.718, 19.992], [1.137, 6.708, 19.958], [-3.877, 11.726, 19.933], [-2.874, 8.714, 19.967], [-0.867, 7.709, 21.646], [0.134, 4.714, 21.635], [-4.882, 9.718, 21.617], [-3.872, 6.714, 21.642], [-2.87, 3.711, 21.645], [2.137, 8.715, 21.621], [-6.88, 5.714, 21.601], [-1.869, 10.722, 21.629], [-1.859, 5.711, 23.396], [-0.863, 2.722, 23.3], [-5.884, 7.732, 23.272], [-4.858, 4.725, 23.302], [0.142, 9.715, 23.287], [1.102, 6.714, 23.346], [-3.883, 11.721, 23.185], [-2.854, 8.691, 23.293]]}, "structure_relaxed_in_r2scan": {"lattice_angstrom": [[4.01, 8.019, 0.0], [-8.019, 4.01, 0.0], [0.166, 1.926, 39.943]], "species": ["Ru", "Ru", "Ru", "Ru", "Ru", "Ru", "Ru", "Ru", "As", "Zr", "Zr", "Zr", "Zr", "Zr", "Zr", "Zr", "As", "As", "As", "As", "As", "Ga", "Ga", "Ga", "Ga", "Ga", "As", "As", "As", "As", "As", "Ga", "Ga", "Ga", "Ga", "Ga", "As", "As", "As", "As", "As", "Ga", "Ga", "Ga", "Ga", "Ga", "As", "As", "As", "As", "As", "Ga", "Ga", "Ga", "Ga", "Ga", "As", "As", "As", "As", "As", "Ga", "Ga", "Ga", "Ga", "Ga", "As", "As", "As", "As", "As", "Ga", "Ga", "Ga", "Ga", "Ga", "As", "As", "As", "As", "As", "Ga", "Ga", "Ga", "Ga", "Ga", "As", "As", "As", "As", "As", "Ga", "Ga", "Ga", "Ga", "Ga", "As", "As", "As", "As", "As", "Zr", "Zr", "Zr", "Zr", "Zr", "Zr", "Zr", "As", "Ru", "Ru", "Ru", "Ru", "Ru", "Ru", "Ru", "Ru", "Zr", "Zr", "Zr", "Zr", "Zr", "Zr", "Zr", "Zr", "Ru", "Ru", "Ru", "Ru", "Ru", "Ru", "Ru", "Ru", "Zr", "Zr", "Zr", "Zr", "Zr", "Zr", "Zr", "Zr", "Ru", "Ru", "Ru", "Ru", "Ru", "Ru", "Ru", "Ru", "Zr", "Zr", "Zr", "Zr", "Zr", "Zr", "Zr", "Zr"], "cartesian_positions_angstrom": [[-7.077, 3.789, -15.02], [-5.063, 7.778, -15.028], [-2.994, 1.777, -14.978], [2.008, 6.763, -14.957], [-2.045, 8.845, -14.954], [-0.04, 2.775, -14.919], [-4.048, 4.762, -14.93], [-1.024, 5.798, -14.873], [-4.056, 9.721, -13.693], [0.051, 7.953, -13.366], [-3.154, 6.893, -13.318], [-6.088, 5.827, -13.251], [-2.087, 3.629, -13.158], [-0.84, 0.564, -13.181], [-5.303, 2.902, -13.193], [1.14, 4.815, -13.091], [-1.021, 5.946, -11.986], [0.013, 2.572, -11.388], [-3.642, 10.794, -11.354], [0.303, 9.79, -11.317], [-4.335, 5.54, -11.219], [2.025, 5.949, -10.412], [-2.31, 5.96, -9.87], [-1.75, 10.078, -9.909], [-6.164, 6.088, -9.733], [-1.838, 2.03, -9.758], [2.052, 7.878, -8.634], [2.033, 4.162, -8.52], [-2.036, 8.03, -8.56], [-6.049, 4.01, -8.422], [-2.003, 4.033, -8.402], [0.036, 7.999, -7.185], [-4.02, 8.044, -7.087], [0.061, 4.051, -7.061], [3.951, 7.955, -7.074], [-4.031, 4.02, -7.018], [-4.01, 1.966, -5.691], [-4.006, 6.042, -5.657], [-4.012, 10.008, -5.635], [-0.002, 1.995, -5.693], [0.004, 6.05, -5.668], [2.005, 6.015, -4.253], [-2.005, 2.005, -4.253], [-2.005, 6.015, -4.253], [-2.005, 10.024, -4.253], [-6.015, 6.015, -4.253], [2.005, 8.019, -2.835], [-2.005, 4.01, -2.835], [-2.005, 8.019, -2.835], [-6.015, 4.01, -2.835], [2.005, 4.01, -2.835], [-4.01, 8.019, -1.418], [4.01, 8.019, -1.418], [0.0, 4.01, -1.418], [0.0, 8.019, -1.418], [-4.01, 4.01, -1.418], [-4.01, 10.024, 0.0], [0.0, 2.005, 0.0], [0.0, 6.015, 0.0], [-4.01, 2.005, 0.0], [-4.01, 6.015, 0.0], [-2.005, 6.015, 1.418], [-2.005, 10.024, 1.418], [-6.015, 6.015, 1.418], [2.005, 6.015, 1.418], [-2.005, 2.005, 1.418], [-2.005, 8.019, 2.835], [-6.015, 4.01, 2.835], [2.005, 4.01, 2.835], [2.005, 8.019, 2.835], [-2.005, 4.01, 2.835], [0.0, 4.01, 4.253], [0.0, 8.019, 4.253], [-4.01, 4.01, 4.253], [-4.01, 8.019, 4.253], [0.0, 0.0, 4.253], [-0.026, 6.013, 5.694], [-3.972, 1.973, 5.668], [-3.947, 6.035, 5.64], [-4.003, 10.017, 5.684], [-0.054, 2.017, 5.651], [-6.003, 6.106, 6.908], [-1.956, 9.974, 7.071], [1.991, 6.078, 7.087], [-2.009, 1.9, 7.167], [-2.015, 6.03, 7.181], [-5.955, 4.112, 8.223], [1.987, 4.024, 8.424], [-2.13, 3.939, 8.552], [-1.91, 8.04, 8.65], [2.008, 7.936, 8.675], [-3.759, 11.839, 9.79], [-0.04, 3.789, 9.768], [-4.065, 8.058, 9.883], [-4.219, 4.107, 9.93], [0.011, 7.928, 10.429], [-1.927, 10.604, 11.151], [0.204, 1.802, 11.175], [-3.874, 6.125, 11.383], [-4.89, 9.702, 11.954], [-0.142, 4.879, 11.941], [-4.863, 4.324, 13.186], [1.047, 6.98, 13.167], [-5.903, 7.433, 13.082], [-3.762, 11.853, 13.097], [-2.594, 8.905, 13.231], [-1.102, 2.679, 13.34], [-2.068, 5.807, 13.454], [0.154, 9.729, 13.721], [-4.885, 9.752, 14.803], [0.1, 4.721, 14.893], [-6.854, 5.684, 14.937], [2.138, 8.732, 15.007], [-0.867, 7.736, 15.04], [-3.899, 6.767, 15.014], [-2.926, 3.718, 15.066], [-1.865, 10.691, 15.089], [-1.869, 5.724, 16.71], [-0.847, 2.715, 16.65], [-5.895, 7.724, 16.527], [-4.891, 4.736, 16.662], [0.136, 9.706, 16.718], [1.157, 6.67, 16.591], [-3.892, 11.724, 16.606], [-2.921, 8.729, 16.649], [-0.869, 7.717, 18.331], [0.142, 4.711, 18.308], [-4.89, 9.706, 18.302], [-3.892, 6.72, 18.325], [-2.874, 3.709, 18.332], [2.136, 8.707, 18.322], [-6.897, 5.72, 18.297], [-1.881, 10.726, 18.334], [-1.878, 5.714, 20.015], [-0.873, 2.711, 19.982], [-5.893, 7.719, 19.96], [-4.887, 4.72, 19.984], [0.127, 9.724, 20.005], [1.13, 6.71, 19.981], [-3.883, 11.73, 19.953], [-2.888, 8.719, 19.98], [-0.877, 7.713, 21.648], [0.124, 4.72, 21.657], [-4.888, 9.732, 21.626], [-3.877, 6.721, 21.652], [-2.878, 3.716, 21.641], [2.13, 8.718, 21.64], [-6.883, 5.717, 21.62], [-1.87, 10.725, 21.644], [-1.863, 5.711, 23.388], [-0.869, 2.714, 23.315], [-5.886, 7.727, 23.297], [-4.863, 4.723, 23.32], [0.137, 9.727, 23.292], [1.102, 6.716, 23.36], [-3.882, 11.717, 23.246], [-2.862, 8.693, 23.318]]}}, {"contact_face": "(110)", "contact_strains_percent": [6.6, 0.5], "area_angstrom2": 96.5, "formula": "As54Ga48Ru33Zr38", "electron_barrier_eV": 0.38, "hole_barrier_eV": 0.84, "interface_energy_J_per_m2": 0.91, "rough_electron_barriers_at_the_semiconductors_upper_and_lower_faces_from_the_field_in_its_middle_eV": [0.28, 0.49], "k_mesh": [6, 2, 1], "largest_force_eV_per_angstrom": 0.171, "relaxation_settled": true, "thickest_mixed_layer_angstrom": 2.6, "contact_atoms": 71, "contact_atoms_over_3.6_angstrom_from_the_semiconductors": 42, "structure_from_the_learned_potential": {"lattice_angstrom": [[4.01, 4.01, 0.0], [-12.029, 12.029, 0.0], [-1.409, 4.293, 37.593]], "species": ["Zr", "Zr", "Zr", "Ru", "Zr", "Zr", "Ru", "Ru", "Ru", "Ru", "Ru", "Zr", "As", "Ru", "Zr", "Ru", "Zr", "Zr", "Zr", "Ru", "As", "Zr", "Zr", "As", "As", "As", "As", "Zr", "Ga", "Ga", "Ga", "Ga", "Ga", "Ga", "As", "As", "As", "As", "As", "As", "Ga", "Ga", "Ga", "Ga", "Ga", "Ga", "As", "As", "As", "As", "As", "As", "Ga", "Ga", "Ga", "Ga", "Ga", "Ga", "As", "As", "As", "As", "As", "As", "Ga", "Ga", "Ga", "Ga", "Ga", "Ga", "As", "As", "As", "As", "As", "As", "Ga", "Ga", "Ga", "Ga", "Ga", "Ga", "As", "As", "As", "As", "As", "As", "Ga", "Ga", "Ga", "Ga", "Ga", "Ga", "As", "As", "As", "As", "As", "As", "Ga", "Ga", "Ga", "Ga", "Ga", "Ga", "As", "As", "As", "As", "As", "As", "Ga", "Ga", "Ga", "Ga", "Ga", "Ga", "As", "As", "Zr", "As", "As", "As", "As", "Zr", "Ru", "Zr", "Ru", "Zr", "Zr", "Zr", "Ru", "Zr", "Ru", "Ru", "Ru", "Ru", "Ru", "Ru", "Ru", "Ru", "Ru", "Zr", "Zr", "Zr", "Zr", "Zr", "Zr", "Zr", "Zr", "Zr", "Zr", "Zr", "Zr", "Ru", "Ru", "Ru", "Ru", "Ru", "Ru", "Zr", "Zr", "Zr", "Zr", "Zr", "Zr", "Ru", "Ru", "Ru", "Ru", "Ru", "Ru"], "cartesian_positions_angstrom": [[-10.853, 11.296, -15.266], [-7.551, 10.647, -15.246], [1.535, 3.905, -15.153], [0.202, 6.491, -15.186], [-1.782, 4.521, -15.187], [-1.041, 9.226, -15.164], [-8.846, 13.242, -15.192], [-6.35, 8.056, -15.14], [-3.131, 7.232, -15.137], [-5.592, 12.625, -15.152], [-0.369, 1.875, -15.102], [-4.251, 10.027, -14.964], [3.497, 3.882, -13.146], [-3.498, 4.67, -13.149], [-1.644, 7.016, -12.984], [-0.276, 4.267, -13.002], [-2.115, 2.22, -12.874], [-5.07, 7.651, -12.887], [1.543, 1.764, -12.84], [-6.166, 10.503, -12.885], [-8.804, 11.502, -12.951], [-8.186, 8.603, -12.73], [-7.026, 13.556, -12.748], [-3.67, 9.967, -11.986], [-0.099, 5.955, -11.097], [-3.84, 6.026, -11.184], [-0.062, 2.822, -10.942], [0.019, 0.043, -10.481], [-6.195, 10.058, -10.419], [-9.428, 13.672, -10.252], [-6.161, 13.789, -10.164], [-2.045, 10.044, -9.981], [1.932, 6.041, -9.725], [-2.034, 6.037, -9.605], [-6.082, 8.126, -8.717], [-6.027, 11.886, -8.663], [-9.954, 11.842, -8.615], [2.064, 3.844, -8.555], [-2.044, 8.124, -8.425], [-2.055, 3.998, -8.311], [-4.032, 12.011, -7.194], [-4.135, 8.087, -7.139], [-7.92, 11.954, -7.111], [-11.98, 12.01, -7.095], [0.024, 3.987, -7.045], [-0.07, 8.088, -6.962], [-8.03, 9.972, -5.7], [-8.012, 13.998, -5.718], [-4.029, 6.102, -5.658], [-4.026, 10.054, -5.697], [0.032, 1.975, -5.677], [0.009, 6.015, -5.666], [-6.015, 6.015, -4.253], [-6.015, 10.024, -4.253], [-2.005, 2.005, -4.253], [-2.005, 6.015, -4.253], [-10.024, 10.024, -4.253], [-10.024, 14.034, -4.253], [-6.015, 8.019, -2.835], [-6.015, 12.029, -2.835], [-2.005, 4.01, -2.835], [-2.005, 8.019, -2.835], [-10.024, 12.029, -2.835], [2.005, 4.01, -2.835], [-4.01, 4.01, -1.418], [-4.01, 8.019, -1.418], [0.0, 0.0, -1.418], [0.0, 4.01, -1.418], [-8.019, 8.019, -1.418], [-8.019, 12.029, -1.418], [-4.01, 6.015, 0.0], [-4.01, 10.024, 0.0], [0.0, 2.005, 0.0], [0.0, 6.015, 0.0], [-8.019, 10.024, 0.0], [-8.019, 14.034, 0.0], [-2.005, 2.005, 1.418], [-2.005, 6.015, 1.418], [-10.024, 10.024, 1.418], [2.005, 2.005, 1.418], [-6.015, 6.015, 1.418], [-6.015, 10.024, 1.418], [-2.005, 4.01, 2.835], [-2.005, 8.019, 2.835], [-10.024, 12.029, 2.835], [2.005, 4.01, 2.835], [-6.015, 8.019, 2.835], [-6.015, 12.029, 2.835], [0.0, 0.0, 4.253], [0.0, 4.01, 4.253], [-8.019, 8.019, 4.253], [-8.019, 12.029, 4.253], [-4.01, 4.01, 4.253], [-4.01, 8.019, 4.253], [-0.075, 1.999, 5.685], [-0.032, 6.015, 5.71], [-7.988, 10.03, 5.66], [-8.047, 14.048, 5.667], [-3.979, 6.014, 5.712], [-3.95, 10.006, 5.677], [-10.017, 10.053, 7.008], [1.941, 2.038, 7.027], [-5.956, 9.946, 7.047], [-2.072, 2.049, 7.147], [-1.956, 10.007, 7.138], [-2.006, 6.024, 7.188], [-5.833, 12.03, 8.326], [-10.029, 12.071, 8.44], [1.79, 3.976, 8.53], [-5.976, 8.002, 8.574], [-1.96, 8.04, 8.643], [-2.052, 4.006, 8.659], [-7.757, 11.978, 9.658], [3.797, 3.897, 9.773], [-8.002, 8.056, 9.953], [-3.984, 8.094, 10.011], [-4.014, 4.036, 10.156], [-0.116, 3.909, 10.162], [-7.743, 13.889, 11.256], [-8.053, 10.152, 11.313], [-9.985, 12.192, 11.352], [-4.406, 10.142, 11.384], [-0.37, 1.692, 11.534], [-3.816, 6.191, 11.598], [-0.047, 5.934, 11.739], [-6.346, 9.408, 13.324], [1.939, 5.499, 13.348], [-3.029, 8.856, 13.363], [-1.998, 6.267, 13.368], [-3.784, 4.098, 13.371], [-0.295, 3.718, 13.388], [-9.064, 14.919, 13.423], [-7.907, 12.152, 13.462], [-9.791, 10.003, 13.455], [-4.306, 11.493, 13.585], [-11.088, 12.942, 13.567], [-5.039, 6.855, 13.628], [-2.055, 3.869, 15.579], [-7.411, 14.551, 15.637], [-1.422, 8.464, 15.651], [1.306, 3.277, 15.631], [-4.745, 9.17, 15.686], [-8.069, 9.84, 15.664], [-6.07, 11.791, 15.646], [-9.372, 12.515, 15.671], [-3.452, 6.499, 15.689], [-6.777, 7.171, 15.708], [-0.061, 5.893, 15.631], [-0.698, 1.261, 15.699], [-9.066, 14.906, 17.905], [-9.748, 10.19, 17.928], [-0.38, 3.581, 17.909], [-3.092, 8.815, 17.945], [-3.746, 4.155, 17.92], [-6.424, 9.535, 17.959], [-11.063, 12.902, 17.913], [-7.732, 12.202, 17.94], [1.61, 5.573, 17.913], [-5.094, 6.805, 17.958], [-1.723, 6.152, 17.931], [-4.432, 11.536, 17.958], [-9.387, 12.545, 20.17], [-6.086, 11.929, 20.22], [-0.696, 1.226, 20.131], [-3.432, 6.462, 20.179], [-0.046, 5.879, 20.191], [-6.779, 7.157, 20.166], [-7.352, 14.583, 20.179], [-8.116, 9.9, 20.228], [1.331, 3.206, 20.141], [-1.433, 8.461, 20.178], [-2.049, 3.85, 20.206], [-4.818, 9.17, 20.18]]}, "structure_relaxed_in_r2scan": {"lattice_angstrom": [[4.01, 4.01, 0.0], [-12.029, 12.029, 0.0], [-1.573, 4.22, 37.517]], "species": ["Zr", "Zr", "Zr", "Ru", "Zr", "Zr", "Ru", "Ru", "Ru", "Ru", "Ru", "Zr", "As", "Ru", "Zr", "Ru", "Zr", "Zr", "Zr", "Ru", "As", "Zr", "Zr", "As", "As", "As", "As", "Zr", "Ga", "Ga", "Ga", "Ga", "Ga", "Ga", "As", "As", "As", "As", "As", "As", "Ga", "Ga", "Ga", "Ga", "Ga", "Ga", "As", "As", "As", "As", "As", "As", "Ga", "Ga", "Ga", "Ga", "Ga", "Ga", "As", "As", "As", "As", "As", "As", "Ga", "Ga", "Ga", "Ga", "Ga", "Ga", "As", "As", "As", "As", "As", "As", "Ga", "Ga", "Ga", "Ga", "Ga", "Ga", "As", "As", "As", "As", "As", "As", "Ga", "Ga", "Ga", "Ga", "Ga", "Ga", "As", "As", "As", "As", "As", "As", "Ga", "Ga", "Ga", "Ga", "Ga", "Ga", "As", "As", "As", "As", "As", "As", "Ga", "Ga", "Ga", "Ga", "Ga", "Ga", "As", "As", "Zr", "As", "As", "As", "As", "Zr", "Ru", "Zr", "Ru", "Zr", "Zr", "Zr", "Ru", "Zr", "Ru", "Ru", "Ru", "Ru", "Ru", "Ru", "Ru", "Ru", "Ru", "Zr", "Zr", "Zr", "Zr", "Zr", "Zr", "Zr", "Zr", "Zr", "Zr", "Zr", "Zr", "Ru", "Ru", "Ru", "Ru", "Ru", "Ru", "Zr", "Zr", "Zr", "Zr", "Zr", "Zr", "Ru", "Ru", "Ru", "Ru", "Ru", "Ru"], "cartesian_positions_angstrom": [[-10.7, 11.334, -15.211], [-7.355, 10.694, -15.167], [1.674, 3.891, -15.085], [0.37, 6.513, -15.118], [-1.642, 4.607, -15.052], [-0.911, 9.31, -15.069], [-8.663, 13.254, -15.188], [-6.18, 8.075, -15.135], [-2.992, 7.309, -15.128], [-5.424, 12.711, -15.125], [-0.228, 1.877, -15.065], [-4.078, 10.092, -14.88], [3.543, 3.809, -13.055], [-3.537, 4.572, -13.038], [-1.69, 7.097, -12.911], [-0.056, 4.278, -12.928], [-1.922, 2.292, -12.863], [-5.096, 7.777, -12.813], [1.638, 1.66, -12.778], [-6.038, 10.699, -12.704], [-8.759, 11.512, -12.93], [-8.066, 8.772, -12.563], [-6.88, 13.511, -12.772], [-3.545, 10.071, -12.045], [0.004, 6.088, -11.126], [-3.832, 6.122, -11.152], [0.053, 2.803, -10.87], [0.122, -0.054, -10.425], [-6.793, 10.042, -10.268], [-9.407, 13.601, -10.239], [-5.676, 13.817, -10.2], [-2.077, 10.067, -9.955], [2.002, 6.062, -9.705], [-1.973, 6.056, -9.638], [-6.11, 8.12, -8.646], [-6.053, 11.9, -8.658], [-9.914, 11.826, -8.542], [2.087, 3.86, -8.545], [-2.028, 8.126, -8.415], [-2.009, 4.027, -8.31], [-4.069, 11.967, -7.185], [-4.137, 8.077, -7.141], [-7.885, 11.995, -7.08], [-11.952, 12.024, -7.087], [0.071, 4.013, -7.044], [-0.044, 8.095, -6.974], [-8.031, 9.971, -5.693], [-8.015, 14.019, -5.679], [-4.019, 6.1, -5.647], [-4.02, 10.033, -5.669], [0.031, 1.994, -5.669], [0.011, 6.031, -5.654], [-6.015, 6.015, -4.253], [-6.015, 10.024, -4.253], [-2.005, 2.005, -4.253], [-2.005, 6.015, -4.253], [-10.024, 10.024, -4.253], [-10.024, 14.034, -4.253], [-6.015, 8.019, -2.835], [-6.015, 12.029, -2.835], [-2.005, 4.01, -2.835], [-2.005, 8.019, -2.835], [-10.024, 12.029, -2.835], [2.005, 4.01, -2.835], [-4.01, 4.01, -1.418], [-4.01, 8.019, -1.418], [0.0, 0.0, -1.418], [0.0, 4.01, -1.418], [-8.019, 8.019, -1.418], [-8.019, 12.029, -1.418], [-4.01, 6.015, 0.0], [-4.01, 10.024, 0.0], [0.0, 2.005, 0.0], [0.0, 6.015, 0.0], [-8.019, 10.024, 0.0], [-8.019, 14.034, 0.0], [-2.005, 2.005, 1.418], [-2.005, 6.015, 1.418], [-10.024, 10.024, 1.418], [2.005, 2.005, 1.418], [-6.015, 6.015, 1.418], [-6.015, 10.024, 1.418], [-2.005, 4.01, 2.835], [-2.005, 8.019, 2.835], [-10.024, 12.029, 2.835], [2.005, 4.01, 2.835], [-6.015, 8.019, 2.835], [-6.015, 12.029, 2.835], [0.0, 0.0, 4.253], [0.0, 4.01, 4.253], [-8.019, 8.019, 4.253], [-8.019, 12.029, 4.253], [-4.01, 4.01, 4.253], [-4.01, 8.019, 4.253], [-0.076, 2.0, 5.669], [-0.032, 6.016, 5.704], [-7.995, 10.028, 5.644], [-8.046, 14.05, 5.65], [-3.976, 6.012, 5.698], [-3.948, 10.007, 5.662], [-10.023, 10.065, 7.007], [1.942, 2.035, 7.016], [-5.964, 9.944, 7.024], [-2.064, 2.046, 7.15], [-1.953, 9.997, 7.127], [-2.006, 6.012, 7.196], [-5.839, 12.021, 8.295], [-9.993, 12.077, 8.424], [1.795, 3.977, 8.506], [-5.967, 8.003, 8.528], [-1.964, 8.038, 8.625], [-2.044, 3.999, 8.658], [-7.746, 11.93, 9.668], [3.83, 3.827, 9.712], [-7.998, 8.033, 9.914], [-3.994, 8.116, 9.998], [-4.02, 4.048, 10.163], [-0.087, 3.887, 10.174], [-7.767, 13.827, 11.285], [-8.079, 10.084, 11.304], [-9.994, 12.126, 11.342], [-4.452, 10.151, 11.364], [-0.378, 1.623, 11.5], [-3.839, 6.228, 11.583], [-0.056, 5.948, 11.72], [-6.363, 9.407, 13.321], [1.936, 5.435, 13.311], [-3.057, 8.868, 13.36], [-2.01, 6.326, 13.362], [-3.828, 4.139, 13.357], [-0.315, 3.684, 13.335], [-9.092, 14.899, 13.384], [-7.862, 12.073, 13.497], [-9.833, 9.932, 13.424], [-4.288, 11.504, 13.588], [-11.141, 12.918, 13.547], [-5.016, 6.888, 13.644], [-2.084, 3.865, 15.569], [-7.437, 14.512, 15.648], [-1.413, 8.474, 15.661], [1.256, 3.235, 15.606], [-4.74, 9.141, 15.715], [-8.08, 9.784, 15.673], [-6.08, 11.749, 15.65], [-9.392, 12.471, 15.638], [-3.434, 6.5, 15.704], [-6.775, 7.15, 15.723], [-0.076, 5.88, 15.595], [-0.736, 1.221, 15.674], [-9.073, 14.864, 17.87], [-9.755, 10.163, 17.896], [-0.401, 3.547, 17.87], [-3.106, 8.804, 17.961], [-3.748, 4.152, 17.908], [-6.443, 9.503, 17.953], [-11.074, 12.874, 17.884], [-7.744, 12.171, 17.916], [1.588, 5.542, 17.886], [-5.1, 6.79, 17.983], [-1.723, 6.146, 17.926], [-4.44, 11.494, 17.965], [-9.408, 12.524, 20.164], [-6.098, 11.907, 20.189], [-0.693, 1.19, 20.101], [-3.458, 6.444, 20.218], [-0.054, 5.842, 20.148], [-6.778, 7.154, 20.203], [-7.37, 14.562, 20.133], [-8.129, 9.876, 20.184], [1.324, 3.189, 20.089], [-1.473, 8.432, 20.183], [-2.068, 3.825, 20.156], [-4.826, 9.157, 20.183]]}}], "notes_on_the_results": {"notes": ["in cells 1, 2, 3 and 4 the two interfaces together are rich in the semiconductor's anions, as the search could choose among a face's endings and add atoms; a real contact with fewer to draw on could have another barrier", "in 3 of its 4 cells the two crystals have mixed, so the interface isn't abrupt: the barrier there is that of the mixed layer found, and not of the contact's own crystal and face, and the interface energy includes the heat of that reaction, as far as this thin cell and short search let it go", "the search could add or remove atoms at the chemical potentials given, as if from a reservoir, and the interface energy includes what that gained; had the two crystals been their only source, with pure elements left over, the same cells would give 1.41 J/m², or less if those elements reacted in turn", "the calculated gap is 0.2 to 0.4 eV narrower than the measured one"]}, "run_times": ["structure search with the learned potential PET-MAD, 4 runs (157 to 173 atoms): 689 to 894 s each on 16 vCPUs (AMD EPYC).", "r²SCAN relaxation in our DFT code, 4 runs (157 to 173 atoms): 317 to 1,198 s each on 16 vCPUs (AMD EPYC, Intel Xeon).", "r²SCAN single point in our DFT code (170 atoms): 312 s on 60 vCPUs (Intel Xeon).", "r²SCAN single point in our DFT code, 3 runs (157 to 173 atoms): 138 to 243 s each on 60 vCPUs (AMD EPYC)."]}